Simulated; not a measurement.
{"material": "amorphous SiO₂/largely crystalline HfO₂ with an oxide layer of 50% Ca and 50% Mg, at 10.9×10¹⁴ cations/cm²", "family": "thinner and thicker dipole layers between amorphous silica and largely crystalline hafnia", "design": {"dopant": "Ca", "codopant": "Mg", "share": 50, "cations": 12}, "added_cations_1e14_per_cm2": {"Ca": 5.44, "Mg": 5.44}, "method": "Learned potentials made this structure. NEP89 quenched the two films, and PET-MAD relaxed them, and then, with every mass set to 25 u, melted the middle of the stack at 5000 K, held it at 3200 K for 4.5 ps, cooled it to 1400 K in 9 ps and then to 100 K, and relaxed it. r²SCAN at 500 eV (PAW, Γ point, dipole correction) then relaxed it for up to 12 steps, towards 0.12 eV/Å. Atoms tagged 0 stayed where the potentials put them, and those tagged 2 moved as one body. The undoped stacks' and crystalline oxides' values were calculated beforehand in the DFT code, with the same PAW files. A threshold shift is the vacuum step of a blank, which is the same stack with a layer of HfO₂, less this stack's. The blank's layer has as many cations as this one. What HSE06 adds to the blank is taken from a blank with eight. No cell was tested for whether bonds still join the silica to the hafnia.", "check_against_measurements": "At this dose the method failed its check. With La, Al and Y, mean shifts from the blank were 0.37 V off, where predicting no shift gives 0.29, though the three came out in the measured order. From the stack with no layer, which wasn't the check's zero, they were 0.20 V off. The measured values were interpolated or scaled from other doses, and the other elements and quantities are unchecked at this one. No measured shift was compared for Ca. Measured with Mg alone, in other stacks: −0.2 V (Ritzenthaler et al., ICICDT 2015) and −0.5 V (Sato et al., VLSI Symposium 2008), both at unknown doses.", "limits": "There is no silicon channel, gate metal or fixed charge, and the layer was put at the interface by hand. The potentials have no explicit long-range electrostatics. PET-MAD's energies favour large dipoles more than r²SCAN's do, so it probably exaggerates differences between layers. The slab's free faces can set its gap. The melt's height is fixed by an assumed volume for each oxide, which the added thickness mostly repeats.", "note": "This is one small glass. Its step scatters from glass to glass by 0.6 to 1.2 V, depending on the layer, so only the mean of many is a prediction. A state's shares are as the DFT code divides it among the atoms, and another division would give other shares.", "zero_of_the_shifts": "The blank only adds HfO₂ to HfO₂, which should shift nothing, yet its vacuum step lies 0.41 ± 0.05 V from that of the stack with no layer, for an unknown cause. So the zero of these shifts is unsure by about that much, and those from the blank were mostly more negative than the measured ones.", "threshold_shift_of_all_cells_V": {"mean": -1.0, "standard_error": 0.08, "cells": 127, "mean_from_the_stack_with_no_layer": -0.579}, "r2SCAN": {"vacuum_step_hafnia_less_silica_eV": -0.747, "slab_gap_eV": 4.452, "highest_filled_state_shares": {"Si": 0.0, "O": 0.95, "Hf": 0.04, "Mg": 0.0, "Ca": 0.0}, "lowest_empty_state_shares": {"Si": 0.1, "O": 0.66, "Hf": 0.08, "Mg": 0.08, "Ca": 0.07}, "threshold_shift_V": -0.757, "largest_force_left_eV_per_angstrom": 0.11, "dopants": {"Ca": {"effective_coordination_number": 5.32, "oxygen_bond_angstrom": 2.383, "share_of_its_oxygens_on_Si": 0.35, "share_of_its_oxygens_on_Hf": 0.73}, "Mg": {"effective_coordination_number": 4.49, "oxygen_bond_angstrom": 2.031, "share_of_its_oxygens_on_Si": 0.54, "share_of_its_oxygens_on_Hf": 0.62}}, "Si_O_Si_bridges": 40, "oxygens_on_one_Si": 16, "O_O_bonds": 0}, "structure_from_the_learned_potentials": {"cell_angstrom": [10.5, 10.5, 29.0], "elements": "Si O Si O O O O O O Si O O Si O O O Si O O O Si O O O Si O O O O O Si O Si Si Si Si Si Si O O O O O Si Si O O O Si O O Si O Si Si O O Si O Si O O O O Si O O O O O Si O O Hf O O O O O O O O Hf Hf O Hf O O Hf O O O O O O O O O Hf Hf Hf Hf Hf Hf Hf O Hf O O O O O Hf Hf Hf Hf O O O Hf O O O Hf O O O Hf O O O O O Hf Hf O O O O Hf O Hf O O Mg O O Mg O Ca O O Mg Mg O Ca Ca Mg Ca O O Mg O Ca Ca O O O", "tags": "001010011000010001111111000001010000111000110110110101100110010001101110211221221112112121212112221212111221111211212211222211222212122112121221111111111111111111111111", "positions_angstrom": [[4.132, 8.754, 5.811], [2.688, 8.373, 5.109], [7.609, 0.15, 12.575], [7.721, 10.191, 6.172], [10.119, 8.31, 10.985], [3.812, 10.216, 6.419], [1.936, 1.716, 5.929], [1.725, 2.454, 10.669], [4.826, 8.673, 11.684], [5.612, 3.394, 6.523], [0.353, 2.418, 8.019], [10.269, 0.332, 6.525], [8.254, 7.881, 8.346], [9.199, 2.902, 10.199], [8.756, 3.938, 7.781], [3.432, 5.638, 8.229], [9.342, 2.672, 8.612], [3.23, 0.327, 10.61], [2.176, 8.138, 11.764], [6.631, 3.391, 10.606], [3.686, 7.592, 11.309], [4.144, 2.827, 10.1], [8.25, 9.981, 13.86], [1.372, 6.505, 9.951], [0.407, 1.832, 6.481], [3.043, 1.366, 8.199], [9.001, 9.326, 8.329], [4.945, 4.82, 6.099], [0.233, 7.231, 5.43], [7.916, 7.41, 12.368], [9.237, 6.753, 5.869], [3.656, 7.693, 9.704], [8.638, 3.799, 6.154], [2.546, 6.866, 8.854], [3.883, 5.871, 6.674], [1.753, 7.31, 5.956], [0.811, 7.271, 11.29], [3.592, 9.992, 16.756], [5.986, 1.064, 9.497], [9.83, 2.774, 5.654], [2.514, 5.866, 5.779], [5.71, 3.415, 8.127], [8.18, 4.275, 12.362], [1.622, 2.95, 12.256], [7.04, 8.724, 5.953], [3.696, 0.893, 15.884], [0.146, 3.388, 12.718], [8.46, 1.379, 8.135], [5.659, 2.611, 9.533], [7.969, 1.682, 12.246], [4.424, 7.41, 6.699], [8.476, 8.243, 11.156], [5.634, 8.903, 5.149], [3.466, 5.348, 13.406], [8.036, 3.026, 11.336], [9.16, 6.843, 7.492], [8.917, 5.226, 5.441], [2.97, 1.739, 9.827], [7.932, 7.448, 9.838], [3.354, 1.25, 6.63], [6.888, 8.104, 7.474], [0.409, 6.384, 12.556], [7.098, 3.296, 5.858], [4.581, 2.198, 6.119], [8.854, 0.055, 7.285], [3.535, 9.792, 13.618], [5.823, 10.471, 19.115], [1.863, 7.658, 7.576], [5.939, 0.061, 12.735], [4.073, 6.21, 12.036], [4.999, 9.287, 13.278], [8.114, 7.74, 5.206], [9.282, 1.455, 23.837], [7.086, 1.437, 18.341], [5.231, 4.879, 19.962], [6.473, 1.453, 23.887], [9.283, 4.957, 23.834], [5.933, 4.899, 16.742], [1.543, 3.204, 22.075], [4.038, 8.454, 23.838], [3.233, 8.437, 20.195], [8.526, 10.392, 18.05], [1.444, 4.875, 18.532], [0.077, 10.202, 23.463], [7.988, 8.179, 16.122], [4.015, 3.261, 19.706], [4.033, 1.46, 23.833], [2.749, 4.944, 20.198], [7.91, 1.455, 22.364], [5.49, 2.706, 18.497], [4.074, 6.703, 21.878], [3.141, 1.48, 20.283], [9.289, 8.456, 23.837], [8.134, 6.408, 18.097], [0.216, 3.336, 18.035], [4.03, 4.958, 23.838], [6.472, 4.953, 23.888], [4.068, 3.211, 21.878], [6.672, 4.98, 18.547], [5.327, 6.704, 23.464], [1.909, 0.544, 14.833], [2.662, 4.955, 22.362], [9.175, 6.534, 16.274], [9.426, 6.676, 19.687], [4.005, 6.597, 19.68], [6.793, 3.204, 22.074], [0.08, 6.704, 23.459], [0.115, 7.831, 15.823], [8.138, 1.493, 20.217], [7.181, 1.717, 16.382], [10.062, 4.737, 15.381], [9.319, 3.203, 21.88], [9.72, 5.039, 13.46], [9.527, 3.148, 19.751], [7.91, 4.955, 22.363], [4.018, 10.242, 19.774], [9.322, 10.203, 21.88], [1.223, 4.955, 23.885], [8.227, 8.404, 20.209], [9.559, 10.116, 19.745], [1.223, 1.453, 23.891], [6.479, 8.456, 23.889], [6.796, 10.203, 22.072], [5.322, 3.205, 23.461], [0.564, 1.169, 16.14], [2.86, 0.036, 18.143], [6.798, 6.706, 22.077], [5.33, 10.203, 23.462], [1.546, 10.205, 22.075], [4.073, 10.201, 21.881], [2.758, 6.518, 18.03], [9.323, 6.706, 21.877], [8.106, 3.321, 18.298], [2.665, 8.456, 22.364], [2.659, 1.455, 22.364], [0.171, 1.303, 19.581], [2.779, 3.31, 18.122], [1.549, 6.706, 22.07], [0.098, 6.26, 17.881], [0.073, 3.203, 23.464], [0.141, 8.524, 19.171], [7.915, 8.455, 22.365], [1.23, 8.453, 23.887], [2.323, 9.181, 16.067], [7.629, 8.079, 14.216], [2.088, 1.638, 13.123], [7.9, 9.771, 11.21], [1.469, 1.684, 18.063], [5.657, 8.115, 14.13], [5.224, 2.919, 16.02], [0.133, 4.943, 20.066], [4.772, 4.733, 14.118], [1.256, 7.917, 17.561], [1.583, 8.01, 14.506], [0.926, 9.739, 13.746], [9.372, 9.924, 15.839], [6.897, 8.608, 18.074], [5.164, 10.359, 10.639], [9.331, 2.83, 16.325], [8.194, 6.103, 14.469], [4.816, 9.019, 16.962], [2.17, 10.235, 12.181], [8.106, 5.018, 20.257], [4.642, 6.75, 16.162], [6.456, 5.685, 12.875], [2.574, 4.208, 12.672], [5.555, 6.897, 18.552], [2.784, 6.441, 14.376]]}, "structure_after_r2SCAN": {"cell_angstrom": [10.5, 10.5, 29.0], "elements": "Si O Si O O O O O O Si O O Si O O O Si O O O Si O O O Si O O O O O Si O Si Si Si Si Si Si O O O O O Si Si O O O Si O O Si O Si Si O O Si O Si O O O O Si O O O O O Si O O Hf O O O O O O O O Hf Hf O Hf O O Hf O O O O O O O O O Hf Hf Hf Hf Hf Hf Hf O Hf O O O O O Hf Hf Hf Hf O O O Hf O O O Hf O O O Hf O O O O O Hf Hf O O O O Hf O Hf O O Mg O O Mg O Ca O O Mg Mg O Ca Ca Mg Ca O O Mg O Ca Ca O O O", "tags": "001010011000010001111111000001010000111000110110110101100110010001101110211221221112112121212112221212111221111211212211222211222212122112121221111111111111111111111111", "positions_angstrom": [[4.132, 8.754, 5.811], [2.688, 8.373, 5.109], [7.81, 0.147, 12.548], [7.721, 10.191, 6.172], [10.294, 8.322, 10.983], [3.812, 10.216, 6.419], [1.936, 1.716, 5.929], [1.822, 2.395, 10.694], [5.017, 8.584, 11.604], [5.612, 3.394, 6.523], [0.353, 2.418, 8.019], [10.269, 0.332, 6.525], [8.254, 7.881, 8.346], [9.273, 2.892, 10.196], [8.756, 3.938, 7.781], [3.432, 5.638, 8.229], [9.342, 2.672, 8.612], [3.329, 0.267, 10.582], [2.331, 8.074, 11.784], [6.718, 3.378, 10.581], [3.829, 7.534, 11.261], [4.223, 2.775, 10.123], [8.497, 9.993, 13.813], [1.42, 6.466, 9.957], [0.407, 1.832, 6.481], [3.043, 1.366, 8.199], [9.001, 9.326, 8.329], [4.945, 4.82, 6.099], [0.233, 7.231, 5.43], [8.094, 7.491, 12.361], [9.237, 6.753, 5.869], [3.689, 7.69, 9.666], [8.638, 3.799, 6.154], [2.546, 6.866, 8.854], [3.883, 5.871, 6.674], [1.753, 7.31, 5.956], [0.944, 7.246, 11.31], [4.13, 9.901, 16.696], [6.057, 1.048, 9.465], [9.83, 2.774, 5.654], [2.514, 5.866, 5.779], [5.71, 3.415, 8.127], [8.342, 4.291, 12.324], [1.819, 2.886, 12.285], [7.04, 8.724, 5.953], [4.254, 0.768, 15.774], [0.335, 3.263, 12.77], [8.46, 1.379, 8.135], [5.728, 2.596, 9.528], [8.047, 1.713, 12.264], [4.424, 7.41, 6.699], [8.65, 8.29, 11.134], [5.634, 8.903, 5.149], [3.716, 5.28, 13.364], [8.116, 3.036, 11.333], [9.16, 6.843, 7.492], [8.917, 5.226, 5.441], [3.05, 1.694, 9.832], [8.027, 7.469, 9.858], [3.354, 1.25, 6.63], [6.888, 8.104, 7.474], [0.56, 6.32, 12.534], [7.098, 3.296, 5.858], [4.581, 2.198, 6.119], [8.854, 0.055, 7.285], [3.771, 9.67, 13.526], [6.428, 10.412, 19.055], [1.863, 7.658, 7.576], [6.146, -0.036, 12.673], [4.238, 6.146, 11.958], [5.243, 9.171, 13.199], [8.114, 7.74, 5.206], [9.956, 1.364, 23.769], [7.716, 1.35, 18.287], [5.852, 4.795, 19.904], [7.147, 1.361, 23.82], [9.957, 4.866, 23.767], [6.506, 4.817, 16.678], [2.217, 3.113, 22.008], [4.712, 8.362, 23.77], [3.869, 8.348, 20.123], [9.14, 10.308, 17.987], [2.05, 4.806, 18.458], [0.751, 10.111, 23.396], [8.452, 8.151, 16.074], [4.636, 3.177, 19.634], [4.707, 1.369, 23.765], [3.378, 4.851, 20.119], [8.584, 1.363, 22.297], [6.135, 2.654, 18.44], [4.748, 6.612, 21.811], [3.782, 1.401, 20.214], [9.963, 8.364, 23.77], [8.706, 6.354, 18.054], [0.84, 3.26, 17.98], [4.704, 4.866, 23.771], [7.146, 4.862, 23.821], [4.742, 3.12, 21.811], [7.273, 4.879, 18.484], [6.001, 6.613, 23.396], [2.396, 0.486, 14.816], [3.336, 4.864, 22.295], [9.646, 6.501, 16.217], [10.044, 6.591, 19.621], [4.615, 6.508, 19.623], [7.467, 3.113, 22.007], [0.754, 6.613, 23.392], [0.574, 7.79, 15.795], [8.774, 1.414, 20.149], [7.782, 1.632, 16.33], [10.416, 4.702, 15.333], [9.993, 3.112, 21.813], [9.934, 4.957, 13.439], [10.156, 3.074, 19.692], [8.584, 4.863, 22.296], [4.625, 10.156, 19.699], [9.996, 10.111, 21.812], [1.898, 4.864, 23.818], [8.865, 8.32, 20.148], [10.193, 10.032, 19.677], [1.897, 1.362, 23.824], [7.153, 8.364, 23.822], [7.47, 10.112, 22.004], [5.997, 3.113, 23.394], [1.118, 1.111, 16.158], [3.456, -0.004, 18.083], [7.472, 6.614, 22.01], [6.004, 10.111, 23.395], [2.22, 10.113, 22.008], [4.747, 10.11, 21.813], [3.364, 6.432, 17.947], [9.997, 6.614, 21.81], [8.736, 3.237, 18.233], [3.34, 8.364, 22.296], [3.333, 1.364, 22.297], [0.799, 1.22, 19.532], [3.421, 3.247, 18.03], [2.223, 6.615, 22.002], [0.672, 6.164, 17.8], [0.747, 3.112, 23.396], [0.768, 8.434, 19.123], [8.589, 8.363, 22.298], [1.904, 8.362, 23.819], [2.838, 9.099, 16.044], [7.918, 8.086, 14.229], [2.38, 1.586, 13.108], [8.155, 9.841, 11.153], [2.076, 1.612, 18.018], [5.925, 8.025, 14.068], [5.786, 2.816, 16.021], [0.777, 4.871, 20.01], [5.059, 4.696, 14.03], [1.803, 7.827, 17.486], [2.003, 7.998, 14.483], [1.212, 9.733, 13.841], [9.851, 9.887, 15.702], [7.474, 8.533, 18.059], [5.266, 10.34, 10.627], [9.923, 2.756, 16.296], [8.527, 6.1, 14.43], [5.342, 8.919, 16.94], [2.301, 10.182, 12.166], [8.745, 4.919, 20.179], [5.114, 6.641, 16.183], [6.689, 5.762, 12.856], [2.766, 4.152, 12.678], [6.146, 6.802, 18.487], [3.074, 6.376, 14.345]]}, "run_times": ["melt and quench of 2 cells with the learned potential PET-MAD, 64 runs (168 atoms): 3,122 to 6,261 s each on 4 vCPUs (AMD EPYC, Intel Xeon).", "r²SCAN relaxation, 127 runs (168 atoms): 114 to 1,164 s each on 16 vCPUs (AMD EPYC, Intel Xeon).", "HSE06 single point, 4 runs (168 atoms): 612 to 856 s each on 16 vCPUs (AMD EPYC, Intel Xeon)."]}